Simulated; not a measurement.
{"formula": "BaRhIn6", "space_group": "P4/mmm", "property": "electric field gradients and quadrupole couplings", "method": {"name": "r²SCAN", "program": "dft", "known_error": "In our tests on 74 crystals, 83 quadrupole couplings of various elements lay typically 10% from the measured ones, and within 25% four times in five, though small ones can be far off."}, "notes": ["The gradients are for atoms at rest. Vzz is the tensor's principal value of largest size. A coupling is the size of eQVzz/h, for the isotope's tabulated quadrupole moment Q (Stone, IAEA, INDC(NDS)-0833, 2021). A site's number counts its element's sites in the structure's order.", "Spin–orbit coupling is left out, which can move the gradients at and beside In. In our tests it moved some heavy elements' by next to nothing, and Bi's in Bi₂Se₃ by over half."], "caution": "Some of these results are doubtful; see the notes after them.", "values": {"sites": {"Ba": {"Vzz_1e21_V_per_m2": 5.82, "asymmetry": 0.0, "isotope": "137Ba", "quadrupole_coupling_size_MHz": 33.2, "highest_NQR_line_MHz": 16.6}, "Rh": {"Vzz_1e21_V_per_m2": -1.01, "asymmetry": 0.0}, "In1": {"Vzz_1e21_V_per_m2": -2.68, "asymmetry": 0.0, "Vzz_axis": "along c (towards a neighbouring In)", "isotope": "115In", "quadrupole_coupling_size_MHz": 50.0, "highest_NQR_line_MHz": 8.34}, "In2": {"Vzz_1e21_V_per_m2": 11.4, "asymmetry": 0.1, "Vzz_axis": "at right angles to c", "isotope": "115In", "quadrupole_coupling_size_MHz": 212, "highest_NQR_line_MHz": 35.3}}}, "structure": {"cell": {"a": 4.727, "c": 9.367}, "sites": [["Ba", "1a", 0, 0, 0], ["Rh", "1b", 0, 0, 0.5], ["In", "2h", 0.5, 0.5, 0.15], ["In", "4i", 0, 0.5, 0.3422]], "relaxed_in": "r²SCAN", "starting_structure": "a calculated one from the Alexandria database"}, "ground_state": {"method": "r²SCAN", "program": "dft", "energy_above_hull_meV_per_atom": 33, "magnetic_order": "none"}, "notes_on_the_results": {"notes": ["At In1, a coarser mesh of k-points changes the gradient by 6%.", "By Löwdin's projections, In1's p orbital along the axis of Vzz holds 0.73 electrons, and the two across it 0.72 each on average; In2's p orbital along the axis of Vzz holds 0.55 electrons, and the two across it 0.69 each on average. These counts move charge from anions to cations, so they compare only between sites with like neighbours, and to about 0.03 electron. In our tests an imbalance of under 0.2 electron followed the gradient poorly.", "At Ba and Rh, a coarser mesh of k-points may change the gradient by up to a quarter, or by 0.04 × 10²¹ V/m² where it is small."]}, "run_times": {"this_property": ["r²SCAN single point with electric field gradients (8 atoms, 1,960 k-points): 8 s on 16 vCPUs (AMD EPYC).", "r²SCAN single point with electric field gradients (8 atoms, 968 k-points): 23 s on 4 vCPUs (AMD EPYC).", "r²SCAN single point (8 atoms, 432 k-points): 20 s on 4 vCPUs (AMD EPYC).", "Together these used 5.0 vCPU-minutes."]}}